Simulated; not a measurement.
{"formula": "LiY5S8", "space_group": "I-4", "property": "band gap", "method": {"name": "HSE06, without phonons or spin–orbit coupling, but for the values that name the coupling", "program": "dft", "known_error": "In our tests on 150 semiconductors to which it gave 1 to 4 eV, HSE06 missed the measured gap by 0.3 eV on average, and was up to about 1 eV too narrow in ionic ones."}, "values": {"band_gap_eV": 2.92, "gap_type": "direct", "valence_top_at": "Γ", "conduction_bottom_at": "Γ", "least_direct_gap_eV": 2.92, "band_gap_with_spin_orbit_eV": 2.88}, "structure": {"cell": {"a": 8.294, "c": 8.351}, "sites": [["Li", "2a", 0, 0, 0], ["Y", "2c", 0, 0.5, 0.25], ["Y", "8g", 0.1326, 0.2537, 0.6293], ["S", "8g", 0.0685, 0.3157, 0.947], ["S", "8g", 0.0705, 0.1856, 0.3164]], "relaxed_in": "r²SCAN", "starting_structure": "a calculated one from the Alexandria database"}, "ground_state": {"method": "r²SCAN", "program": "dft", "energy_above_hull_meV_per_atom": 46, "band_gap_eV": 2.4, "magnetic_order": "none"}, "notes_on_the_results": {"notes": ["The gap with spin–orbit coupling is HSE06's, less the 0.04 eV that the coupling takes from the gap in r²SCAN on this structure."]}, "run_times": {"this_property": ["HSE06 single point (14 atoms, 32 k-points): 12 s on 16 vCPUs (Intel Xeon).", "r²SCAN+SOC single point with band energies (14 atoms, 32 k-points, with a search for the band edges over many further k-points): 37 s on 16 vCPUs (Intel Xeon).", "Together these used 13 vCPU-minutes.", "Of these, the runs added for a study of the band edges with spin–orbit coupling (methods run: r²SCAN+SOC) used 9.9 vCPU-minutes.", "A calculation may also rest on runs that weren't added for it."]}}